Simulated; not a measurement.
{"formula": "Sc2AuAl2", "space_group": "P4/mbm", "property": "Mössbauer parameters", "of": {"nucleus": "197Au"}, "method": {"name": "r²SCAN", "program": "dft", "known_error": "Those of linear gold(I) were 11 to 38% too small, and those of square-planar gold(III) up to 1.9 mm/s off, most of all where the measured one is near zero."}, "notes": ["Spin–orbit coupling is left out, which can move the gradients at and beside Au. In our tests it moved some heavy elements' by next to nothing, and Bi's in Bi₂Se₃ by over half.", "The line was fitted to shifts from −1.47 to +2.45 mm/s, so one outside that range may be further off."], "values": {"sites": {"Au": {"isomer_shift_mm_per_s": null, "quadrupole_splitting_mm_per_s": 0.75, "Vzz_1e21_V_per_m2": 7.09, "asymmetry": 0, "Vzz_axis": "along c"}}}, "structure": {"cell": {"a": 6.628, "c": 4.364}, "sites": [["Sc", "4g", 0.1666, 0.6666, 0], ["Au", "2b", 0, 0, 0.5], ["Al", "4h", 0.3629, 0.8629, 0.5]], "relaxed_in": "r²SCAN", "starting_structure": "a calculated one from the Alexandria database"}, "ground_state": {"method": "r²SCAN", "program": "dft", "energy_above_hull_meV_per_atom": 57, "magnetic_order": "none"}, "notes_on_the_results": {"notes": ["The parameters are for atoms at rest. Velocities are for the γ ray of 77.3 keV. The splitting has the sign of eQVzz, for the ground level's tabulated quadrupole moment Q of +547 mb (Stone, IAEA, INDC(NDS)-0833, 2021).", "At Au the isomer shift comes out as +3.95 mm/s.", "By Löwdin's projections in the DFT code, Au's d orbitals hold 9.54 electrons, and dxy + dx²−y² − (dxz + dyz)/2 − dz² is −0.12, with z along the axis of Vzz. These counts move charge from anions to cations, so they compare only between sites with like neighbours, and to about 0.03 electron. A positive imbalance makes Vzz more positive, but uneven p orbitals, which aren't counted, often outweigh it.", "The isomer shift is against a source in Pt, from the density at the nucleus by a straight line that is fitted to the measured shifts of 12 sites. It misses those by nearly a fifth of their range, so the shift isn't given as a value."]}, "run_times": {"this_property": ["r²SCAN single point with electric field gradients (10 atoms, 2,106 k-points): 45 s on 4 vCPUs (Intel Xeon).", "r²SCAN single point with electric field gradients on a coarser k-mesh as a check (10 atoms, 980 k-points): 18 s on 4 vCPUs (Intel Xeon).", "r²SCAN single point (10 atoms, 448 k-points): 9 s on 4 vCPUs (AMD EPYC).", "Together these used 4.8 vCPU-minutes."]}}